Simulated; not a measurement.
{"step": "AlCl3* → AlCl2* + Cl*", "face": "γ-TiAl(110)", "about": "Part of a network of reactions for the thermal atomic layer deposition of TiAl on itself. The slab was cut from the crystal at rev-vdW-DF2's lattice (a = 2.808, c = 4.064 Å), and is 8.4 Å thick, with its lowest 57% of atoms held and Al outermost. Its indices are those of the usual four-atom cell, whose a is √2 times that one. In rev-vdW-DF2 it had the lowest surface energy, by only 1 to 3%, of 8 endings of 5 low-index faces that aren't polar, each in its smallest cell, at chemical potentials midway between those of the film's equilibria with its two neighbouring solids. In rev-vdW-DF2's tests of this slab with Cl, CO and an adatom, a finer k-mesh than the energies' moved an energy of adsorption by up to 0.02 eV (1.3%), a wider cell (where the site was the same) by 0.02 eV (1.4%), and more held layers by 0.09 eV (6.0%), where the percentages are of those energies' mean size. The film is taken to be this form of the crystal, though it may grow in another, or be amorphous. The clean slab has no moment in rev-vdW-DF2, but r²SCAN+rVV10 has a magnetic state that is 5 meV an atom lower, which isn't used.", "method": "Plane-wave PAW DFT in our DFT code. rev-vdW-DF2 made the structures and vibrations, from starts that learned potentials proposed, and r²SCAN+rVV10, optB88-vdW and RPBE are single points on those structures. optB88-vdW is close kin to rev-vdW-DF2, so their agreement shows little, and RPBE has no dispersion, so it binds large fragments too weakly. A star marks what is adsorbed. Each fragment is alone in its cell on a clean face, where a film that grows is crowded and rough. Energies are electronic, with no zero-point energy unless they say so. The slab is Al48Ti36, with its lowest 48 atoms held, in a cell of 1.37 nm² by 25 Å, with a dipole correction. Its k-mesh is 2×2 shifted for structures and 3×3 for energies, which are extrapolated from a Gaussian smearing of 0.2 eV. Each energy had a search for lower electronic states. rev-vdW-DF2's also tested for a magnet, and the other methods have spin only where it found one. Wavenumbers are with the slab held still, so by the reduced mass the stretch of a bond to one of its atoms is too low, by up to about half where that atom is much the lighter. Reactants and products are each at their lowest found, and apart, from runs that aren't among those timed here. For a metal complex that any cycle doses, a whole silane, H2, O2, O3 and N2O, that is only among the forms in which it lands from the gas. Free molecules and solids were relaxed in rev-vdW-DF2 too, in cells and meshes of their own, and each method has one cutoff for them and the slab. Atoms count as bonded within 1.22 times the sum of their covalent radii plus 0.1 Å, and hollows of different stacking aren't told apart.", "search": "The learned potential PET-MAD began 18 scans and 40 guesses with the bonds half made, and refined the lowest, which it also tried at 24 other places. Another learned potential climbed from 32 copies of the lowest tops. DFT tried 2 of the lowest paths, and a lower one may exist. Moves between sites and conformers are taken to be faster than the step. One calculator jumped between all these structures, which is the likely cause of any warning on its trajectory's energy.", "known_errors": ["Against 15 barriers of small molecules on Ru, Rh, Ir and NiAl, derived from measurements (three are those of functionals that match molecular beams, one of them RPBE), the mean absolute error was 0.41 eV (46% of the mean size) in rev-vdW-DF2, 0.50 (55%) in r²SCAN+rVV10, 0.35 (39%) in optB88-vdW and 0.16 (18%) in RPBE. On average rev-vdW-DF2 put the 7 from the gas 0.56 eV (77%) too low, the 5 splittings on the surface 0.29 eV (31%) too low and the 3 recombinations 0.28 eV (22%) too high. In rev-vdW-DF2, 29 differences between them of over 0.2 eV (0.87 on average) were 58% off, and 86% had the right sign. So rev-vdW-DF2 missed our pass mark (0.2 eV and 25%, with differences under 50% off and 85% right in sign). RPBE met it. Trends between faces are barely tested. No measured case had a halogen, a precursor or a large ligand, or was on Mo or a silicide.", "In all 26 whole reactions that were checked against tabulated enthalpies (of metal halides, carbonyls and RuO₄), all four methods put the way from the gaseous precursor to the film too far uphill, by a mean 1.6 to 1.9 eV a molecule (47% to 57% of the mean size). Their spread doesn't show this error, and how it's shared among the steps is unknown.", "A random 162 steps were searched again on PET-MAD alone, about three times as hard and from another seed. In rev-vdW-DF2 its top was over 0.1 eV lower (about 14% of a typical barrier) in 24, and that much higher in 11. Only 10 of the lower ones were converged saddles that lead to the products, and those were at most 0.5 eV lower.", "As a test of the program alone, VASP made r²SCAN+rVV10 single points on the same structures for 1099 steps of smaller fragments without spin. Its barriers differed from our DFT code's by a mean 0.004 eV (0.6% of their mean size), and by at most 0.03."], "outcome": "The top is a saddle that was converged on DFT's forces, with a negative curvature along its mode. DFT relaxations from its two sides gave the structures before and after it. Those could stop at 0.05 eV/Å, so either may be a shelf and no true minimum.", "top_above_the_reactants_eV": {"rev-vdW-DF2": 0.22, "r²SCAN+rVV10": 0.28, "optB88-vdW": 0.23, "RPBE": 0.25, "range": "0.06 eV, 24% of their mean size (0.06 eV without RPBE)"}, "top_above_the_free_molecule_eV": {"rev-vdW-DF2": -1.78, "r²SCAN+rVV10": -1.85, "optB88-vdW": -1.76, "RPBE": -0.97, "range": "0.88 eV, 55% of their mean size (0.09 eV without RPBE)", "signs": "agree"}, "reaction_energy_eV": {"rev-vdW-DF2": 0.16, "r²SCAN+rVV10": 0.22, "optB88-vdW": 0.18, "RPBE": 0.14, "range": "0.08 eV, 46% of their mean size (0.06 eV without RPBE)", "signs": "agree"}, "rates": {"about": "By transition-state theory, at kT/h over the highest in free energy of the top and the two sides, with no tunnelling, diffusion or count of equivalent paths. Where two fragments meet, a constant is per site, and is to be multiplied by both coverages. The adsorbate's atoms vibrate harmonically on a rigid slab, with imaginary modes and those under 50 cm⁻¹ raised to that, which understates the entropy of what is loosely bound.", "°C": [200, 300, 400], "forward": {"rev-vdW-DF2_zero_point_change_to_the_top_eV": -0.01, "rev-vdW-DF2_prefactor_over_the_top_at_300_°C_per_s": "5.2e+12", "log10_rate_constant_per_s": {"rev-vdW-DF2": [10.5, 10.9, 11.2], "r²SCAN+rVV10": [9.9, 10.4, 10.8], "optB88-vdW": [10.3, 10.8, 11.1], "RPBE": [10.2, 10.6, 11.0], "range": [0.6, 0.5, 0.4], "range_without_RPBE": [0.6, 0.5, 0.4]}}, "backward": {"rev-vdW-DF2_zero_point_change_to_the_top_eV": 0.0, "rev-vdW-DF2_prefactor_over_the_top_at_300_°C_per_s": "1.5e+12", "log10_rate_constant_per_s": {"rev-vdW-DF2": [11.6, 11.7, 11.8], "r²SCAN+rVV10": [11.6, 11.7, 11.8], "optB88-vdW": [11.6, 11.7, 11.8], "RPBE": [11.0, 11.2, 11.3], "range": [0.6, 0.5, 0.5], "range_without_RPBE": [0.0, 0.0, 0.0]}}, "from_the_gas": {"about": "Of an ideal gas that is trapped at every collision, and then either leaves or takes this step, on 15 sites a nm².", "collisions_per_site_and_s_at_10_Pa": [7000.0, 6400.0, 5900.0], "log10_chance_per_collision": {"rev-vdW-DF2": [0.0, 0.0, 0.0], "r²SCAN+rVV10": [0.0, 0.0, 0.0], "optB88-vdW": [0.0, 0.0, 0.0], "RPBE": [0.0, 0.0, 0.0], "range": [0.0, 0.0, 0.0], "range_without_RPBE": [0.0, 0.0, 0.0]}}}, "in_rev-vdW-DF2": {"apart": {"AlCl3*": "Al to 4 Al and 1 Ti; Cl to 1 Al (×2)", "AlCl2*": "Al to 4 Al and 1 Ti; Cl to 1 Al (×2)", "Cl*": "Cl to 2 Al"}, "along_the_path": {"before": {"eV_against_the_top_on_the_structures_mesh": -0.19, "parting_Al1–Cl3_Å": 2.37, "bonded": "Al to 4 Al and 1 Ti; Cl to 1 Al (×3)"}, "top": {"eV_against_the_top_on_the_structures_mesh": 0.0, "parting_Al1–Cl3_Å": 3.12, "bonded": "Al to 4 Al and 1 Ti; Cl to 1 Al (×3)"}, "after": {"eV_against_the_top_on_the_structures_mesh": -0.07, "parting_Al1–Cl3_Å": 3.61, "bonded": "Al to 4 Al and 1 Ti; Cl to 1 Al (×2); Cl to 2 Al"}}, "at_the_top": {"bonds_to_the_slab_Å": {"Al1–Ti(s)": [2.58], "Al1–Al(s)": [2.82, 2.82, 2.84, 2.88], "Cl2–Al(s)": [2.66], "Cl3–Al(s)": [2.29], "Cl4–Al(s)": [2.62]}, "own_bonds_Å": {"Al1–Cl2": 2.23, "Al1–Cl4": 2.24}, "bader_charge_e": -1.55, "bader_charges_e": {"Al1": 0.96, "Cl2": -0.84, "Cl3": -0.82, "Cl4": -0.85}, "work_function_eV": {"clean": 4.29, "with_it": 4.79}, "d_band_centre_of_the_bonded_atoms_when_clean_eV": 1.13, "largest_move_of_a_slab_atom_Å": 0.14, "wavenumbers_cm-1": "69i 44 56 74 86 121 123 166 188 243 392 416", "structure_Å": "Al1 0.00 0.00 1.32; Cl2 -1.30 1.27 2.62; Cl3 -1.95 -2.28 2.17; Cl4 1.53 -0.99 2.61; Ti(s) -0.01 0.03 -1.27; Al(s) 2.14 -1.38 0.09; Al(s) -2.14 -1.37 0.08; Al(s) 2.11 1.44 -0.04; Al(s) -2.11 1.45 0.09"}}, "run_times": ["a search for a fragment's poses with the learned potential PET-MAD (88 atoms): 583 s on 16 vCPUs (AMD EPYC).", "a search for a step's saddles with the learned potential PET-MAD (88 atoms): 718 s on 16 vCPUs (Intel Xeon).", "rev-vdW-DF2 search for a saddle and its ends in our DFT code, with the learned potential PET-MAD choosing the steps, 2 runs (88 atoms): 283 to 296 s each on 16 vCPUs (AMD EPYC, Intel Xeon).", "rev-vdW-DF2 relaxation of a slab in our DFT code (84 atoms): 24 s on 16 vCPUs (AMD EPYC).", "rev-vdW-DF2 single point on a slab in our DFT code, with a search for lower electronic states, 3 runs (84 to 88 atoms): 22 to 347 s each on 16 vCPUs (AMD EPYC).", "r²SCAN+rVV10 single point on a slab in our DFT code, with a search for lower electronic states, 2 runs (84 to 88 atoms): 85 to 94 s each on 16 vCPUs (AMD EPYC).", "optB88-vdW single point on a slab in our DFT code, with a search for lower electronic states, 2 runs (84 to 88 atoms): 35 to 105 s each on 16 vCPUs (AMD EPYC, Intel Xeon).", "RPBE single point on a slab in our DFT code, with a search for lower electronic states, 2 runs (84 to 88 atoms): 26 to 37 s each on 16 vCPUs (AMD EPYC).", "searches for saddles and their ends with a learned potential, and not DFT (88 atoms): 14 s on one shared H100.", "rev-vdW-DF2 force constants of an adsorbate by finite differences in our DFT code (88 atoms): 862 s on 16 vCPUs (Intel Xeon)."]}